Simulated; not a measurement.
{"formula": "ZnFeVO4", "space_group": "C2/m", "property": "band gap", "method": {"name": "HSE06, without phonons or spin–orbit coupling", "program": "dft", "known_error": "In our tests on 44 magnetic insulators of 3d metals, HSE06 missed the measured gap, mostly an edge of absorption, by 0.7 eV on average, and was usually too wide."}, "notes": ["The least direct gap is taken within one spin.", "HSE06 can hold up moments and open a false gap in a compound that is really a metal, as many with one d electron or a mixed valence are.", "Coordinates of k are in the reciprocal axes of the conventional cell.", "The remaining notes are on the crystal's structure and ground state.", "r²SCAN+U can choose the wrong magnetic order, or give one to a crystal that really has none.", "With a U, an order of the d orbitals can distort a crystal far more than it really does."], "structure": {"cell": {"a": 10.316, "b": 5.957, "c": 5.931, "beta": 124.89}, "sites": [["Zn", "4i", 0.3743, 0, 0.6227], ["Fe", "4e", 0.25, 0.25, 0], ["V", "2a", 0, 0, 0], ["V", "2c", 0, 0, 0.5], ["O", "4i", 0.2354, 0, 0.7512], ["O", "4i", 0.2422, 0, 0.2208], ["O", "8j", 0.0087, 0.2289, 0.7627]], "relaxed_in": "r²SCAN+U (U = 2.5 eV on Fe and 1 eV on V)", "starting_structure": "a calculated one from the Alexandria database"}, "values": {"band_gap_eV": 1.77, "gap_type": "indirect", "valence_top_at": "zone-boundary point k = (1, 0, 0)", "conduction_bottom_at": "zone-boundary point k = (1, 0, −0.5)", "least_direct_gap_eV": 1.83, "least_direct_gap_at": "zone-boundary point k = (1, 0, 0)", "sizes_of_the_largest_moments_within_atomic_spheres_μB": {"Fe": 4.03, "V": 1.52, "O": 0.2}}, "ground_state": {"method": "r²SCAN+U", "program": "dft", "energy_above_hull_meV_per_atom": 0, "band_gap_eV": 0.65, "magnetic_order": "ferrimagnetic"}, "notes_on_the_results": {"notes": ["Both edges belong to the minority spin.", "The remaining notes are on the crystal's structure and ground state.", "The crystal's structure is within 0.1 Å of space group Imma.", "The crystal's relaxation began in space group Imma with 14 atoms in the primitive cell, and didn't keep that symmetry."]}, "run_times": {"this_property": ["HSE06 single point with band energies (14 atoms, 48 k-points, bands at 3 k-points, spin-polarised): 40 s on 16 vCPUs (AMD EPYC)."]}}